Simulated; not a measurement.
{"formula": "Si(NH2)2F2", "space_group": "C2/m", "property": "band gap", "method": {"name": "HSE06, without phonons or spin–orbit coupling, but for the values that name the coupling", "program": "dft"}, "notes": ["Coordinates of k are in the reciprocal axes of the conventional cell."], "structure": {"cell": {"a": 10.153, "b": 2.832, "c": 4.842, "beta": 106.04}, "sites": [["Si", "2a", 0, 0, 0], ["N", "4i", 0.3983, 0, 0.785], ["H", "4i", 0.2988, 0, 0.7913], ["H", "4i", 0.3987, 0, 0.5751], ["F", "4i", 0.1059, 0, 0.7838]], "relaxed_in": "r²SCAN+rVV10", "starting_structure": "a calculated one from the Open Quantum Materials Database"}, "values": {"band_gap_eV": 7.5, "gap_type": "indirect", "valence_top_at": "zone-boundary point k = (1, 0, 0)", "conduction_bottom_at": "Γ", "least_direct_gap_eV": 7.54, "least_direct_gap_at": "Γ", "band_gap_with_spin_orbit_eV": 7.5}, "ground_state": {"method": "r²SCAN+rVV10", "program": "dft", "energy_above_hull_meV_per_atom": 0, "band_gap_eV": 6.35, "magnetic_order": "none"}, "notes_on_the_results": {"notes": ["Spin–orbit coupling doesn't change the gap in r²SCAN on this structure, and so is taken not to change HSE06's."], "on_the_method": {"known_error": "In our tests on 19 halides to which it gave over 6 eV, HSE06 was 2 eV narrower than the measured gap on average."}}, "run_times": {"this_property": ["HSE06 single point with band energies (9 atoms, 80 k-points, bands at 4 k-points): 7 s on 16 vCPUs (Intel Xeon).", "r²SCAN single point, 2 runs (9 atoms): 6 s (128 k-points) and 15 s (600 k-points) on 4 vCPUs (Intel Xeon).", "r²SCAN single point with band energies, 2 runs (9 atoms, 128 k-points): 8 s (bands at 20 k-points) and 11 s (bands at 279 k-points) on 4 vCPUs (Intel Xeon).", "r²SCAN+SOC single point with band energies (9 atoms, 128 k-points, with a search for the band edges over many further k-points): 7 s on 16 vCPUs (Intel Xeon).", "Together these used 6.4 vCPU-minutes.", "Of these, the runs added for a study of the band edges with spin–orbit coupling (methods run: r²SCAN, r²SCAN+SOC) used 4.5 vCPU-minutes.", "A calculation may also rest on runs that weren't added for it."]}}